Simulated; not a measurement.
{"formula": "Sr2Cu3Sn5", "space_group": "Ibam", "property": "Bader charges", "method": {"name": "r²SCAN, with Bader's analysis of the density", "program": "our DFT code", "known_error": "In our tests on over 100 crystals, our DFT code's and VASP's mean charges of an element differed by 0.01 e in the median, and by about 0.3 e at most, in perchlorates, where our DFT code's match a calculation with all the electrons."}, "notes": ["Sites are numbered by element in the order of the structure's list, and are given only where an element's atoms differ by 0.05 e or more.", "A Bader charge is not an oxidation state: in a salt it's usually smaller, and in an alloy it also counts how the atoms share the space.", "Our own script averages the atoms' charges, and gives any maximum of the density on a bond between two like atoms of a non-metal or metalloid to those atoms.", "Electrons between the atoms, as in an electride, count as an atom's unless the density has a maximum there.", "The values leave out spin–orbit coupling.", "The remaining notes are on the crystal's structure and ground state.", "r²SCAN puts grey tin, the reference for Sn, about 0.1 eV per atom too far below white tin, the metal (against the real difference in Mehl et al., arXiv:2010.07168). So a metal's formation energy can be about 0.1 eV too high for each Sn atom, as our fit to measured intermetallics also finds, with a wide scatter. That changes its energy above the hull only where elemental Sn is a competing phase."], "structure": {"cell": {"a": 11.2, "b": 12.987, "c": 6.521}, "sites": [["Sr", "8j", 0.2477, 0.3686, 0], ["Cu", "4a", 0, 0, 0.25], ["Cu", "8j", 0.1267, 0.6272, 0], ["Sn", "4b", 0.5, 0, 0.25], ["Sn", "8g", 0, 0.2505, 0.25], ["Sn", "8j", 0.1449, 0.1058, 0]], "relaxed_in": "r²SCAN", "starting_structure": "a calculated one from the Alexandria database"}, "values": {"mean_charges_e": {"Sr": 1.39, "Cu": -0.38, "Sn": -0.33}, "charges_of_unlike_sites_e": {"Cu1": -0.24, "Cu2": -0.45, "Sn1": -0.22, "Sn2": -0.28, "Sn3": -0.43}, "mean_basin_volumes_Å3": {"Sr": 20.0, "Cu": 18.6, "Sn": 28.2}}, "ground_state": {"method": "r²SCAN", "program": "our DFT code", "energy_above_hull_meV_per_atom": 29, "magnetic_order": "none"}, "run_times": {"this_property": ["Our DFT code, r²SCAN single point with Bader charges (20 atoms, 256 k-points): 43 s on 16 vCPUs (Intel Xeon)."]}}